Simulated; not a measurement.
{"property": "binding energies and charge levels of a defect pair", "host": "anatase TiO₂", "formula": "TiO2", "space_group": "I4_1/amd", "defect": "a vacancy of O next to an interstitial H", "symbol": "v_O–H_i", "method": "The defects' values and the gaps are calculated by DFT, and not measured. The main ones are the hybrid HSE06's, with r²SCAN's beside them where those were obtained. The program is the DFT code, a plane-wave PAW code, at 420 eV, with one mean-value k-point in each supercell. In every functional the cell is held at r²SCAN's lattice, and the host's sites and the distances between them are r²SCAN's. At each charge r²SCAN relaxed many starts in the small cell (sites, bonds made or broken, spins and random moves), and the best of those in the main cell. HSE06 then relaxed the best few at the charges that might be stable, with further starts where a carrier might settle on one atom. Charged cells have Kumagai and Oba's correction (Phys. Rev. B 89, 195205), by our own code, with the static permittivity. Band edges are the perfect crystal's in the same functional, a hybrid's from a coarse mesh plus r²SCAN's change to a fine one, and they aren't shifted to the measured gap. As a check of the size, r²SCAN's lowest structures were relaxed again in the large cell. There is no spin–orbit coupling, dispersion term or vibrational energy. Each run's spin is collinear and fixed. Open shells with no net spin were tried only on dangling bonds in a covalent crystal, or where some moments had turned over by themselves. Holes on separate anions were mostly tried only with parallel spins, so their net spin is undecided.", "known_error": "Against 60 measured levels of pairs, most of them in Si and none a deep one in an oxide, this method's HSE06 missed by 0.09 eV on average and by at most 0.42, so close levels or spins may be in the wrong order, and 14 of the 60 came out metastable or at or beyond a band's edge. Against 18 measured binding energies HSE06 missed by 0.21 eV on average and by at most 0.74, nearly always binding too strongly. Other functionals' values weren't checked against measurements. Levels in wide-gap oxides and nitrides are probably less sure, since they move with the share of exact exchange. The large cell moved about 95% of r²SCAN's levels and bindings by 0.09 eV or less, though it tends to move a layered host's further. Searching 61 defects again, with three times the random moves, found a lower state in HSE06 for 5 of them, by 0.2 to 0.5 eV, and at 7 of 183 stable charges.", "definitions": "The two parts are nearest neighbours of their kinds of site, and an interstitial lies beside its partner or on an atom beside it. A binding energy is the separate parts' energy less the pair's, so it's positive where they attract. At a fixed charge the parts share it in the cheapest way that their counted states allow, which may leave a hole (h⁺) or an electron (e⁻) to the crystal. At a given Fermi level each has its own stable charge, and electrons come and go at that level. A neutral defect is the lowest of its neutral state and its charged ones with their carriers given to the crystal, at the band's edge or self-trapped. Each charge has the lowest sites, shape and spin that were found for it, so a level may join states on unlike sites. Levels are thermodynamic. Stable charges, structures and unlabelled values are HSE06's. A level at or just beyond an edge is of a localised state, and may lie inside the real gap, above all where HSE06's is too narrow. Another functional's values are for the same charges, from its own valence band, and may lie outside its own gap. They're left out where no such state was obtained in it, or its lowest isn't counted. A state isn't counted if a carrier has over 30% of its weight spread on the far half of the atoms, so shallow, hydrogen-like levels are missing, and such a donor or acceptor shows as charged across the gap. Nor is one in which the host breaks down at an extreme charge, by joining its anions with more holes than the parts bring or by further atoms leaving their sites, though most that have a milder charge's shape do count, as do most pairs with v_O at +2. Such states weren't searched in full. A state's energy is its cell's less the perfect cell's, with its electrons exchanged at the valence band's top and no reservoir for its atoms. Its nearest atoms are in Å from its middle. An atom's moment is the spin in its share of the cell, which can be a neighbour's dangling bond's. A small v is a vacancy.", "band_gap_eV": {"HSE06": 3.65, "r2SCAN": 2.53}, "binding_energies": {"at_fixed_charge": [{"reaction": "v_O(+2) + H_i(+1) → v_O–H_i(+3)", "binding_eV": {"HSE06": -0.16, "r2SCAN": -0.09, "r2SCAN_in_the_large_cell": -0.12}}, {"reaction": "v_O(+2) + H_i(+1) + 2 e⁻ → v_O–H_i(+1)", "binding_eV": {"HSE06": 0.8}}], "by_fermi_level_in_HSE06": [{"fermi_level": "the host's own trapped hole's", "reaction": "v_O(+2) + H_i(+1) → v_O–H_i(+3)", "binding_eV": {"HSE06": -0.16}}, {"fermi_level": "mid-gap", "reaction": "v_O(+2) + H_i(+1) → v_O–H_i(+3)", "binding_eV": {"HSE06": -0.16}}, {"fermi_level": "the conduction band's bottom", "reaction": "v_O(+2) + H_i(+1) + 2 e⁻ → v_O–H_i(+1)", "binding_eV": {"HSE06": 0.8}}], "between_neutral_defects_in_HSE06": {"binding_eV": {"HSE06": 0.8}, "with_their_carriers_in_the_crystal": ["v_O–H_i(+1)", "v_O(+2)", "H_i(+1)"]}}, "stable_charges_in_HSE06": [3, 1], "charge_transition_levels": [{"transition": "(+3/+1)", "above_valence_band_eV": {"HSE06": 3.17, "r2SCAN": 2.31, "r2SCAN_in_the_large_cell": 2.29}, "below_conduction_band_in_HSE06_eV": 0.48}], "levels_of_metastable_charges_between": [{"transition": "(+2/+1)", "above_valence_band_eV": {"HSE06": 2.53}, "below_conduction_band_in_HSE06_eV": 1.12}], "parts_alone": {"v_O": {"stable_charges_in_HSE06": [2], "charge_transition_levels": []}, "H_i": {"stable_charges_in_HSE06": [1], "charge_transition_levels": []}}, "states": [{"method": "HSE06", "charge": 3, "stable_for_fermi_levels_eV": [0.0, 3.17], "net_spin_μB": 0, "structure": "One O lies between the sites, with 2 Ti at 1.80 to 1.81 Å and 1 H at 2.29 Å. One H lies between the sites, with 1 O at 0.97 Å. A 3-fold site of O is empty, 1.46 Å from the O and 3.11 Å from the H. A 3-fold site of O is empty, 1.00 Å from the O and 2.08 Å from the H. The two empty sites are 2.46 Å apart. Those two atoms are 2.29 Å apart.", "energy_eV": {"HSE06": 542.959}, "of_which_Kumagai_Oba_correction_eV": 0.163, "nearest_atoms": ["O -0.51 -0.07 -0.24", "H 1.42 -0.16 1.00", "O 1.43 0.79 1.21", "Ti -0.47 -1.09 -1.72", "Ti -0.59 1.27 0.97", "O 3.33 -0.83 0.39", "Ti -0.46 -3.01 0.91", "Ti -0.46 3.26 -1.69", "O -0.42 2.91 0.23", "Ti 3.47 1.08 0.80", "O 1.38 -2.56 1.22", "O -0.47 -2.77 -1.03", "Ti 1.48 1.08 3.34", "O 1.38 2.85 -2.00", "O -2.30 2.86 -1.99"], "next_state_found": {"method": "HSE06", "higher_by_eV": {"HSE06": 0.03}, "net_spin_μB": 0, "structure": "One H lies between the sites, with 1 O at 0.97 Å. A 3-fold site of O is empty, 3.10 Å from the H. Of the host's other atoms, these have drawn apart: Ti–O from 1.93 to 3.04 Å."}}, {"method": "HSE06", "charge": 2, "stable_for_fermi_levels_eV": null, "net_spin_μB": 1, "structure": "One O lies between the sites, with 2 Ti at 1.73 to 1.85 Å. One H lies between the sites, with 1 O at 0.97 Å. A 3-fold site of O is empty, 1.05 Å from the O and 4.44 Å from the H. A 3-fold site of O is empty, 1.41 Å from the O and 2.76 Å from the H. The two empty sites are 2.46 Å apart. Those two atoms are 3.61 Å apart. Its largest moments, in μB, are 0.84 on Ti.", "energy_eV": {"HSE06": 546.773}, "of_which_Kumagai_Oba_correction_eV": 0.066}, {"method": "HSE06", "charge": 1, "stable_for_fermi_levels_eV": [3.17, 3.65], "net_spin_μB": 0, "structure": "One H lies on a 3-fold site of O, with 3 Ti at 2.04 to 2.10 Å and 2 O at 2.38 Å.", "energy_eV": {"HSE06": 549.302}, "of_which_Kumagai_Oba_correction_eV": -0.011, "nearest_atoms": ["H -0.01 0.00 -0.01", "Ti 0.00 -2.00 -0.41", "Ti 0.00 2.01 -0.41", "Ti 0.01 0.00 2.08", "O 0.01 -1.83 1.51", "O 0.01 1.83 1.51"]}, {"method": "HSE06", "charge": 0, "stable_for_fermi_levels_eV": null, "net_spin_μB": 1, "structure": "One H lies on a 3-fold site of O, with 3 Ti at 1.98 to 2.07 Å and 1 O at 2.34 Å. Its largest moments, in μB, are 0.73 on Ti.", "energy_eV": {"HSE06": 553.163}, "of_which_Kumagai_Oba_correction_eV": 0}], "search": {"charges_tried": [-1, 0, 1, 2, 3], "r2SCAN_relaxations_in_the_small_cell": 301, "r2SCAN_relaxations_in_the_main_cell": 24, "HSE06_relaxations": 15}, "host_crystal": {"lattice": "relaxed in r²SCAN", "primitive_cell_Å": ["-3.7778 0.0000 0.0000", "0.0000 -3.7778 0.0000", "1.8889 1.8889 4.7916"], "atoms_Å": ["Ti 0.0000 -0.9445 1.1979", "Ti -1.8889 -0.9445 3.5937", "O 0.0000 -2.8334 0.7885", "O -1.8889 0.9445 4.0031", "O 0.0000 -0.9445 3.1843", "O -1.8889 -0.9445 1.6073"], "static_permittivity_in_r2SCAN_xx_yy_zz": [57.0, 57.0, 27.0], "supercells": {"small": {"atoms": 72, "nearest_image_Å": 9.6}, "main": {"atoms": 162, "nearest_image_Å": 12.8, "matrix": [[2, -1, 2], [1, -2, -2], [4, 1, 1]], "k_point": [0.23, -0.23, -0.208]}, "large": {"atoms": 324, "nearest_image_Å": 16.5}}}, "notes_on_the_results": {"notes_with_values_in_HSE06_unless_they_name_another_method": ["v_O–H_i(+1) is simply that atom on the vacancy's site.", "In HSE06 the host traps a hole by itself, 0.51 eV from the band's edge, so a further one that a defect holds no more than 0.05 eV deeper isn't counted."]}, "run_times": ["search of many r²SCAN relaxations, four at a time, in the small cell, 10 runs (71 to 73 atoms): 358 to 1,376 s each on 16 vCPUs (AMD EPYC, Intel Xeon).", "r²SCAN relaxation, in the main cell, 25 runs: 55 to 466 s each on 8 vCPUs (AMD EPYC, Intel Xeon).", "HSE06 band edges, in the primitive cell (6 atoms): 9 s on 32 vCPUs (AMD EPYC).", "r²SCAN band edges, in the primitive cell, 2 runs (6 atoms): 6 to 23 s each on 32 vCPUs (AMD EPYC).", "HSE06 relaxation, in the main cell, 16 runs: 6 to 37 s each on one H100.", "HSE06 relaxation, in the main cell, which ended unfinished: 38 s on one H100.", "r²SCAN relaxation, in the large cell, 3 runs: 5 to 8 s each on one H100."]}